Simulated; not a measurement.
{"formula": "SrBi2PdO6", "space_group": "R3", "property": "relaxed structure and formation energy", "method": {"name": "r²SCAN", "program": "dft", "known_error": "On oxides and halides in our tests, it missed measured formation enthalpies by 0.07 eV per atom and volumes by 1% on average. Its competing phases and elements may have used any of our builds. Put on one zero, their energies agreed within 0.13 meV per atom in nine of ten, but about one magnetic run in fifty ended in another state."}, "notes": ["A learned potential took the relaxation's first steps, and DFT finished it. No distortion of lower symmetry was looked for, except any that an order of spins or orbitals brings, so the crystal may be unstable against one.", "The values with spin–orbit coupling rest on a further run, with no atom moved. All the others leave it out. In our tests on four compounds of Pb, formation energies lay 0.12 eV per atom below measured enthalpies on average without the coupling, and 0.03 below with it.", "The hull is built from a list of measured and predicted phases of these elements, in the same method. Most of those were relaxed by a learned potential and then loosely by DFT, which in a few left the potential's cell as it was.", "In our tests the cohesive energies of 22 transition metals missed by 0.4 eV per atom on average, and a compound carries its elements' errors in proportion.", "Without spin–orbit coupling, which lowers free atoms of Tl, Pb, Bi and Po, the cohesive energy is too high.", "A label such as Bi1 counts that element's sites, in the structure's order.", "Our list of phases has no other structure of this formula, so none was compared.", "In our tests on compounds of Rh, Ir, Pd, Pt or Au with oxygen or a halogen, the gap in r²SCAN was typically 30 to 50% narrower than HSE06's, which may itself be too wide."], "caution": "Some of these results are doubtful; see the notes after them.", "structure": {"cell": {"a": 5.918, "c": 14.799}, "sites": [["Sr", "3a", 0, 0, 0], ["Bi", "3a", 0, 0, 0.2205], ["Bi", "3a", 0, 0, 0.7302], ["Pd", "3a", 0, 0, 0.5226], ["O", "9b", 0.015, 0.7527, 0.6083], ["O", "9b", 0.0598, 0.333, 0.1199]], "relaxed_in": "r²SCAN", "before_relaxation": {"source": "a calculated one from the Alexandria database", "space_group": "R3", "cell": {"a": 5.944, "c": 15.221}, "sites": [["Sr", "3a", 0, 0, 0], ["Bi", "3a", 0, 0, 0.2178], ["Bi", "3a", 0, 0, 0.7282], ["Pd", "3a", 0, 0, 0.5218], ["O", "9b", 0.0065, 0.7436, 0.6072], ["O", "9b", 0.0522, 0.3353, 0.1187]]}}, "values": {"formation_energy_eV_per_atom": -1.354, "energy_above_hull_meV_per_atom": 126, "cohesive_energy_eV_per_atom": 4.1, "band_gap_eV": 1.29, "gap_is_direct": false, "least_direct_gap_eV": 1.36, "density_g_per_cm3": 7.86, "volume_Å3_per_atom": 14.96, "magnetic_order": "none", "formation_energy_with_spin_orbit_eV_per_atom": -1.267, "band_gap_with_spin_orbit_eV": 1.23, "least_direct_gap_with_spin_orbit_eV": 1.3, "dimensions_of_bonding": 3, "is_polar": true, "nearest_neighbours_Å": {"Pd–O": 1.97, "Bi–O": 2.35, "Sr–O": 2.35}, "neighbours": {"Sr": "6 O (3 at 2.35 and 3 at 2.54 Å) [SrO₆ octahedron, angles 77 to 107°]", "Bi1": "6 O (3 at 2.35 and 3 at 2.44 Å)", "Bi2": "6 O (3 at 2.35 and 3 at 2.47 Å)", "Pd": "6 O (3 at 1.97 and 3 at 2.09 Å) [PdO₆ octahedron, angles 83 to 98°]", "O1": "1 Pd at 1.97 Å, 1 Sr at 2.35 Å and 2 Bi at 2.35 and 2.44 Å", "O2": "1 Pd at 2.09 Å, 2 Bi at 2.35 and 2.47 Å and 1 Sr at 2.54 Å"}, "shortest_distances_of_other_pairs_Å": {"Bi–Pd": 3.07, "Sr–Bi": 3.26}, "lowest_mixture_of_other_formulas": [{"formula": "Sr2Bi2O7", "space_group": "Imma", "share_of_atoms": 0.471, "formation_energy_eV_per_atom": -1.875, "structure_is_by_analogy": true}, {"formula": "Bi2O3", "space_group": "P2_1/c", "share_of_atoms": 0.214, "formation_energy_eV_per_atom": -1.284, "structure_is_from": "the Materials Project"}, {"formula": "BiPd2O4", "space_group": "P-1", "share_of_atoms": 0.2, "formation_energy_eV_per_atom": -0.861, "structure_is_from": "the Materials Project"}, {"formula": "SrPd3O4", "space_group": "Pm-3n", "share_of_atoms": 0.114, "formation_energy_eV_per_atom": -1.309, "structure_is_from": "the Materials Project"}], "energy_above_that_mixture_meV_per_atom": 126}, "notes_on_the_results": {"notes": ["In a separate calculation of its elastic constants at 0 K, a strain lowered the structure's energy, so it came out mechanically unstable. These values are for it undistorted.", "Through its 6 O, Sr shares a face with 1 Bi, edges with 3 Bi, and corners with 3 Bi and 6 Pd. Through its 6 O, Bi1 shares a face with 1 Sr, edges with 3 Pd, and corners with 3 Sr and 6 Bi (Bi–O–Bi 118 to 128°). Through its 6 O, Bi2 shares a face with 1 Pd, edges with 3 Sr, and corners with 6 Bi (Bi–O–Bi 118 to 128°) and 3 Pd. Through its 6 O, Pd shares a face with 1 Bi, edges with 3 Bi, and corners with 6 Sr and 3 Bi.", "The formation energy is relative to fcc Sr (ferromagnetic in r²SCAN, unlike the real metal; the moments lower that metal by about 8 meV per Sr atom), rhombohedral Bi, fcc Pd (ferromagnetic in r²SCAN, unlike the real metal; the moments lower that metal by about 10 meV per Pd atom) and O₂ molecules.", "No moments survive from a start with parallel spins.", "The band gap is indirect, from the zone-boundary point k = (0, 0, 1.5) to the zone-boundary point k = (0, 0.5, 1). The least direct gap lies at the zone-boundary point k = (0, 0.5, 1). Here k is in the reciprocal axes of the conventional cell."]}, "run_times": {"relaxation_and_ground_state": ["The learned potential PET-MAD, first guess at the structure, which DFT may not use (10 atoms): 16 s on 4 vCPUs (AMD EPYC).", "r²SCAN single point, 3 runs (10 atoms): from 13 s (4×4×4 k-mesh, spin-polarised) to 28 s (320 k-points) on 4 vCPUs (Intel Xeon), summing to 54 s.", "r²SCAN relaxation (10 atoms, 4×4×4 k-mesh, 7 steps): 20 s on 4 vCPUs (Intel Xeon).", "r²SCAN single point with band energies, 3 runs (10 atoms, 4×4×4 k-mesh): from 14 s (bands at 15 k-points) to 28 s (bands at 81 k-points) on 4 vCPUs (Intel Xeon), summing to 66 s.", "r²SCAN+SOC single point with band energies (10 atoms, 50 k-points, bands at 10 k-points): 30 s on 4 vCPUs (Intel Xeon).", "Together these used 12 vCPU-minutes."]}}